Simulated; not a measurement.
{"property": "formation energy and charge levels of a defect in a 2D semiconductor or insulator", "host": "monolayer MoS₂ (2H) under 2% biaxial compression", "formula": "MoS2", "defect": "an adatom of Mo", "symbol": "Mo_ad", "series": ["Adatoms on monolayer MoS₂ under 2% biaxial compression, with what is put in changing", "Mo_ad in monolayer MoS₂, with the biaxial strain changing"], "method": "Plane-wave PAW DFT in our DFT code, on a free-standing monolayer that repeats only in its plane, with no symmetry and no vibrations. r²SCAN+rVV10 made 122 rough relaxations in a cell of 48 sites at one k-point, from different sites, remade bonds, random moves and net spins, and from the lowest neutral shapes among 120 relaxations in the learned potential PET-MAD and in another. r²SCAN+rVV10 relaxed the lowest few at each charge in the main cell of 108 sites at Γ, and HSE06, which has no dispersion here, relaxed the lowest few of those, and each charge's shape at the next. r²SCAN+rVV10 also tried HSE06's lowest. rev-vdW-DF2 relaxed only r²SCAN+rVV10's lowest, or failing that HSE06's. Each of these three functionals has its own lattice, which is strained and held. Forces were brought under 0.025 eV/Å. The charges from −2 to +2 were tried. The screened hybrid is a single point on HSE06's structure. It is r²SCAN with a share of exact exchange that follows the sheet's calculated screening, from 6% at short range to 100% at long range. Spin–orbit coupling is only in the values that name it, which are single points with any moment along the normal. Each listed charge's lowest state in the main cell was tested by our DFT code's search for lower electronic states. A charged cell is corrected to a lone defect by our own form of the dielectric-slab correction (after Komsa and others, Phys. Rev. X 4, 031044), with r²SCAN+rVV10's static polarisabilities and the far atoms' potentials.", "lab_check_and_known_error": "This kind missed its lab check for levels, sites and ionisation energies, and passed it for the type of doping. The levels were measured by tunnelling in Mo and W dichalcogenides on substrates, while these sheets are free, and are themselves uncertain by 0.1 to 0.35 eV. With spin–orbit shifts added, HSE06's one-electron levels missed 21 measured depths by 0.30 eV on average (14% of the gap, against a mark of 10%), mostly by being shallower, and ordered 87% of clearly different pairs rightly. Its charge transition levels missed 12 by 0.29 eV (15%), the screened hybrid's by 0.27 (14%), and both ordered only 55% rightly. HSE06 had the measured type of doping in 24 of 26 cases, and the site, shape or spin in 10 of 14, some of them measured on thicker crystals, and two hosts' ionisation energies missed by 3% on average. Before doubtful measurements were set aside those were 25 of 29, 10 of 15 and, for three hosts, 6%. No formation energy was checked against a measurement. In r²SCAN+rVV10, and mostly in Mo and W dichalcogenides, a cell about twice as large moved formation energies and levels by 0.02 eV on average (under 1% of the mean energy or gap), though a shallow carrier's can move by 0.2. In that functional VASP repeated 49 formation energies to 0.02 eV on average (0.7% of their mean size), and 99 levels to under 0.01 eV (0.3% of the gap). In 59 cases from across this kind, a search with three times the starts found an HSE06 state that was over 0.1 eV lower (4% of a typical gap) at 10 of 195 charges, by up to 0.85 eV, though at none in a Mo or W dichalcogenide.", "definitions": "A defect counts as named while its guests stay near their sites and no other atom leaves its own by most of a bond. Other defects of the same atoms, such as swaps, weren't searched in full. Charge transition levels are thermodynamic, between the lowest shapes and spins found at each charge, and include the weakly screened energy of charging a sheet in vacuum. Of the band gaps, only the screened hybrid's and G₀W₀'s have that energy too, so a level just beyond another method's edge (a negative depth) can be inside a free sheet's gap. The screened hybrid's depths can be a few tenths of an eV too large, as its gap is mostly wider than G₀W₀'s and lacks spin–orbit coupling. A substrate or a dielectric would narrow the gap, and make donors and acceptors shallower. A carrier spreads over the cell if its mean weight on the outer half of the atoms is over 60% of that on all. A charge that is only such a carrier isn't counted, and a method that doesn't hold a charge has no value for its levels. A defect that is positive at mid-gap acts as a donor, and one that is negative as an acceptor, while a neutral one may still be a deep trap. There two charges are given where a level lies within 0.1 eV, and a neutral defect's spread carrier counts as given up. The screening length is 2π times the in-plane polarisability. One-electron levels are Kohn–Sham eigenvalues above that method's valence band, aligned by the far atoms with no charge correction. They're among the ten bands on either side of the last filled one, less those that spread over the cell. Without spin or spin–orbit coupling each holds two electrons. HSE06's solid reservoirs have r²SCAN+rVV10's cells, which are scaled to its own minimum unless they hold layers, chains or molecules. In a limit that is rich in one of the host's elements, the monolayer sets the other's, and no further compound is considered. A method in which the monolayer is unstable against its elements has no such limits. Heights count from the bent sheet, and nearest atoms are in Å from the defect's middle, with z along the normal. Moments are Hirshfeld's. A small v is a vacancy.", "notes": ["In HSE06 and r²SCAN+rVV10 neutral Mo_ad is metastable, since the same atoms are lower as another defect, which is described at the end. No barrier between them was calculated, and no other neutral value is of that form.", "In HSE06 the level to the charge +2 lies well inside the valence band, and isn't listed.", "In HSE06 the level to the charge -2 lies well inside the conduction band, and isn't listed.", "In HSE06 the charge -1 is stable over less than 0.15 eV, which is within the method's error."], "host_values": {"lattice_constants_Å": {"HSE06": [3.087], "r²SCAN+rVV10": [3.109], "rev-vdW-DF2": [3.107]}, "bonds_in_HSE06_Å": {"Mo–S": [2.37]}, "band_gap_eV": {"HSE06": 2.5, "screened hybrid": 3.01, "r²SCAN+rVV10": 2.03, "rev-vdW-DF2": 1.81, "r²SCAN+rVV10 with spin–orbit coupling": 1.92}, "valence_band_from_the_vacuum_eV": {"HSE06": -6.28, "screened hybrid": -6.58, "r²SCAN+rVV10": -6.1, "rev-vdW-DF2": -6.07, "r²SCAN+rVV10 with spin–orbit coupling": -6.03}, "static_screening_length_in_r²SCAN+rVV10_Å": 41.1, "formation_energy_eV_per_formula_unit": {"HSE06": -2.88, "r²SCAN+rVV10": -2.73, "rev-vdW-DF2": -2.64}}, "formation_energy_when_neutral_eV": {"caution": "Some of these results are doubtful; see the notes after them.", "from bcc Mo": {"HSE06": 4.7, "r²SCAN+rVV10": 4.91, "rev-vdW-DF2": 5.42}, "Mo-rich": {"HSE06": 4.7, "r²SCAN+rVV10": 4.91, "rev-vdW-DF2": 5.42}, "S-rich": {"HSE06": 7.58, "r²SCAN+rVV10": 7.64, "rev-vdW-DF2": 8.06}, "notes_on_the_results": {"caution": ["At the charge 0 the same atoms were 1.3 eV lower as another defect, in HSE06, which isn't counted."]}}, "energy_released_as_the_free_neutral_atom_joins_the_sheet_eV": {"HSE06": 0.57, "r²SCAN+rVV10": 1.08, "rev-vdW-DF2": 1.34}, "charge_with_the_Fermi_level_at_mid_gap": {"HSE06": "+1", "screened hybrid": "+1", "r²SCAN+rVV10": "+1 or 0", "rev-vdW-DF2": "+1"}, "charges_stable_within_the_gap": {"HSE06": [1, 0, -1], "screened hybrid": [1, 0, -1]}, "charge_transition_levels": [{"transition": "(+1/0)", "caution": "Some of these results are doubtful; see the notes after them.", "from_the_vacuum_eV": {"HSE06": -4.81, "screened hybrid": -4.96, "r²SCAN+rVV10": -5.0, "rev-vdW-DF2": -5.03, "r²SCAN+rVV10 with spin–orbit coupling": -5.0}, "above_the_valence_band_eV": {"HSE06": 1.47, "screened hybrid": 1.61, "r²SCAN+rVV10": 1.1, "rev-vdW-DF2": 1.04, "r²SCAN+rVV10 with spin–orbit coupling": 1.03}, "below_the_conduction_band_eV": {"HSE06": 1.03, "screened hybrid": 1.4, "r²SCAN+rVV10": 0.93, "rev-vdW-DF2": 0.77, "r²SCAN+rVV10 with spin–orbit coupling": 0.9}, "notes_on_the_results": {"caution": ["At the charge 0 the same atoms were 1.3 eV lower as another defect, in HSE06, which isn't counted."]}}, {"transition": "(0/-1)", "caution": "Some of these results are doubtful; see the notes after them.", "from_the_vacuum_eV": {"HSE06": -3.78, "screened hybrid": -3.91, "r²SCAN+rVV10": -4.12, "rev-vdW-DF2": -4.67, "r²SCAN+rVV10 with spin–orbit coupling": -4.12}, "above_the_valence_band_eV": {"HSE06": 2.5, "screened hybrid": 2.67, "r²SCAN+rVV10": 1.98, "rev-vdW-DF2": 1.4, "r²SCAN+rVV10 with spin–orbit coupling": 1.91}, "below_the_conduction_band_eV": {"HSE06": 0.0, "screened hybrid": 0.35, "r²SCAN+rVV10": 0.04, "rev-vdW-DF2": 0.41, "r²SCAN+rVV10 with spin–orbit coupling": 0.01}, "notes_on_the_results": {"caution": ["At the charge 0 the same atoms were 1.3 eV lower as another defect, in HSE06, which isn't counted."]}}], "agreement_of_the_methods": "HSE06, r²SCAN+rVV10 and rev-vdW-DF2 agree on the sign of the formation energy from the elements, and span 0.72 eV, or 13% of the largest. HSE06, screened hybrid, r²SCAN+rVV10 and rev-vdW-DF2 agree on its charge at mid-gap, though a level lies close to there. From the vacuum, the 4 functionals' (+1/0) levels span 0.22 eV, or 9% of HSE06's gap. From the vacuum, the 4 functionals' (0/-1) levels span 0.89 eV, or 36% of HSE06's gap.", "states": [{"charge": 1, "method": "HSE06", "net_spin_μB": 5, "structure": "One Mo lies 1.77 Å beyond the sheet's outer plane of atoms, in line with a site of Mo along the normal, with 3 S at 2.54 Å and 1 Mo at 3.31 Å.", "largest_moments_μB": ["Mo 4.22", "S 0.10", "S 0.10", "S 0.10", "Mo 0.09"], "Bader_charges_e": ["Mo +0.88"], "one_electron_levels_in_the_gap_eV": {"HSE06": ["0.29 (×2): up, filled, 78% on Mo, 22% on S", "2.00: up, empty, 68% on Mo, 32% on S", "2.34 (×3): down, empty, 55% on Mo, 45% on S", "2.40 (×2): down, empty, 52% on Mo, 48% on S"], "r²SCAN+rVV10 with spin–orbit coupling": ["0.15: filled", "0.33 (×2): filled", "1.46: empty", "1.70 (×2): empty", "1.75 (×2): empty", "1.77: empty", "1.85: empty"]}, "charge_correction_eV": 0.98, "nearest_atoms": ["Mo 0.00 0.00 3.38", "S 0.00 1.84 1.63", "S -1.60 -0.92 1.63", "S 1.60 -0.92 1.63", "Mo 0.00 0.00 0.07"], "next_states_found": [{"higher_by_eV": {"HSE06": 0.15}, "net_spin_μB": 5, "structure": "One Mo lies 1.97 Å beyond the sheet's outer plane of atoms, in a hollow, with 3 S at 2.66 (×2) and 2.67 Å."}]}, {"charge": 0, "method": "HSE06", "net_spin_μB": 6, "structure": "One Mo lies 1.94 Å beyond the sheet's outer plane of atoms, in line with a site of Mo along the normal, with 3 S at 2.63 Å and 1 Mo at 3.49 Å.", "largest_moments_μB": ["Mo 4.70", "Mo 0.21", "S 0.11", "S 0.11", "S 0.11", "Mo 0.07", "Mo 0.07"], "Bader_charges_e": ["Mo +0.57"], "one_electron_levels_in_the_gap_eV": {"HSE06": ["0.11: up, filled, 86% on Mo, 14% on S", "0.66 (×2): up, filled, 82% on Mo, 18% on S", "1.76: up, filled, 69% on Mo, 31% on S"], "r²SCAN+rVV10 with spin–orbit coupling": ["0.37: filled", "0.71 (×2): filled", "1.42: filled"]}, "nearest_atoms": ["Mo 0.00 0.00 3.54", "S 1.57 -0.90 1.63", "S 0.00 1.81 1.63", "S -1.57 -0.90 1.63", "Mo 0.00 0.00 0.05"], "next_states_found": [{"higher_by_eV": {"HSE06": 0.05}, "net_spin_μB": 6, "structure": "One Mo lies 2.13 Å beyond the sheet's outer plane of atoms, in a hollow, with 3 S at 2.76 Å."}, {"higher_by_eV": {"HSE06": 0.15}, "net_spin_μB": 4, "structure": "One Mo lies 1.38 Å beyond the sheet's outer plane of atoms, in line with a site of Mo along the normal, with 3 S at 2.28 and 2.38 (×2) Å and 1 Mo at 2.92 Å."}]}, {"charge": -1, "method": "HSE06", "net_spin_μB": 3, "structure": "One Mo lies 1.24 Å beyond the sheet's outer plane of atoms, in line with a site of Mo along the normal, with 3 S at 2.25 (×2) and 2.27 Å and 1 Mo at 2.73 Å.", "largest_moments_μB": ["Mo 2.17", "Mo 0.30", "Mo 0.09", "Mo 0.08", "Mo 0.07", "S 0.07", "Mo 0.06"], "Bader_charges_e": ["Mo +0.78"], "one_electron_levels_in_the_gap_eV": {"HSE06": ["0.40: up, filled, 73% on Mo, 27% on S", "0.49: up, filled, 72% on Mo, 28% on S", "0.89: up, filled, 65% on Mo, 35% on S", "1.18 (×2): up, filled, 72% on Mo, 29% on S", "1.45: down, filled, 68% on Mo, 32% on S", "1.50: down, filled, 62% on Mo, 38% on S", "2.32: down, empty, 60% on Mo, 40% on S", "2.39: down, empty, 57% on Mo, 43% on S"], "r²SCAN+rVV10 with spin–orbit coupling": ["0.47: filled", "0.57: filled", "0.86: filled", "1.04 (×2): filled", "1.21: filled", "1.27: filled", "1.70: empty", "1.83: empty"]}, "charge_correction_eV": 0.72, "nearest_atoms": ["Mo 0.00 0.00 2.91", "S 1.63 -1.10 1.83", "S -0.13 1.97 1.83", "S -1.70 -0.98 1.77", "Mo -0.07 -0.04 0.18"], "next_states_found": [{"higher_by_eV": {"HSE06": 0.18}, "net_spin_μB": 1, "structure": "One Mo lies 1.21 Å beyond the sheet's outer plane of atoms, in line with a site of Mo along the normal, with 3 S at 2.24 Å and 1 Mo at 2.70 Å."}, {"higher_by_eV": {"HSE06": 0.26}, "net_spin_μB": 5, "structure": "One Mo lies 1.58 Å beyond the sheet's outer plane of atoms, in line with a site of Mo along the normal, with 3 S at 2.33, 2.40 and 2.42 Å and 1 Mo at 3.10 Å."}]}], "lowest_neutral_shapes_of_the_search": [{"method": "r²SCAN+rVV10, roughly, in the small cell", "above_the_lowest_eV": 0.0, "net_spin_μB": 6, "structure": "One Mo lies 1.79 Å beyond the sheet's outer plane of atoms, in line with a site of Mo along the normal, with 3 S at 2.54 Å and 1 Mo at 3.34 Å."}, {"method": "r²SCAN+rVV10, roughly, in the small cell", "above_the_lowest_eV": 0.06, "net_spin_μB": 4, "structure": "One Mo lies 1.35 Å beyond the sheet's outer plane of atoms, in line with a site of Mo along the normal, with 3 S at 2.30 Å and 1 Mo at 2.89 Å."}, {"method": "r²SCAN+rVV10, roughly, in the small cell", "above_the_lowest_eV": 0.1, "net_spin_μB": 6, "structure": "One Mo lies 2.00 Å beyond the sheet's outer plane of atoms, in a hollow, with 3 S at 2.66 (×2) and 2.68 Å."}, {"method": "r²SCAN+rVV10, roughly, in the small cell", "above_the_lowest_eV": 0.41, "net_spin_μB": 4, "structure": "One Mo lies 1.35 Å beyond the sheet's outer plane of atoms, in a hollow, with 3 S at 2.28 (×2) and 2.39 Å and 3 Mo at 3.31 and 3.45 (×2) Å."}], "the_same_neutral_atoms_as_another_defect": {"lower_by_eV": {"HSE06": 1.27, "r²SCAN+rVV10": 1.52}, "method": "HSE06", "net_spin_μB": 0, "structure": "One S lies 2.16 Å outwards and 0.41 Å sideways from a site of S, with 1 Mo at 2.11 Å. From it, that site's other neighbours are 3 Mo at 3.89 and 4.37 (×2) Å. One Mo lies 0.37 Å outwards and 0.71 Å sideways from a site of S, with 3 S at 2.11 and 2.44 (×2) Å and 4 Mo at 2.61 (×2), 3.02 and 3.43 Å."}, "run_times": ["r²SCAN+rVV10 single point in our DFT code (48 atoms): 12 s on 4 vCPUs (AMD EPYC).", "r²SCAN+rVV10 rough relaxations of the search, up to eight in turn, in our DFT code, 25 runs (49 atoms): 61 to 8,275 s each on 4 vCPUs (AMD EPYC, Intel Xeon).", "relaxations with a learned potential, and not DFT (49 atoms): 4 s on one shared H100.", "relaxations with the learned potential PET-MAD, and not DFT (49 atoms): 144 s on 16 vCPUs (AMD EPYC).", "r²SCAN+rVV10 single point in our DFT code, 7 runs (108 to 109 atoms): 25 to 233 s each on 16 vCPUs (AMD EPYC, Intel Xeon).", "r²SCAN+rVV10 relaxation in our DFT code, 19 runs (109 atoms): 73 to 1,432 s each on 16 vCPUs (AMD EPYC, AMD EPYC 9755, Intel Xeon, Intel Xeon 6975P-C).", "HSE06 single point in our DFT code (108 atoms): 11 s on one H200.", "HSE06 relaxation in our DFT code, 9 runs (109 atoms): 105 to 2,016 s each on 16 vCPUs (AMD EPYC, AMD EPYC 9R45, Intel Xeon).", "HSE06 relaxation in our DFT code, 11 runs (109 atoms): 14 to 36 s each on one H100.", "r²SCAN+rVV10 search for a lower electronic state in our DFT code, 7 runs (109 atoms): 288 to 454 s each on 16 vCPUs (AMD EPYC, Intel Xeon).", "HSE06 search for a lower electronic state in our DFT code, 7 runs (109 atoms): 28 to 49 s each on one H100.", "screened hybrid single point in our DFT code (108 atoms): 22 s on one H200.", "screened hybrid single point with a search for a lower electronic state in our DFT code, 5 runs (109 atoms): 70 to 111 s each on one H100.", "rev-vdW-DF2 single point in our DFT code (108 atoms): 20 s on 16 vCPUs (AMD EPYC).", "rev-vdW-DF2 relaxation with a search for a lower electronic state in our DFT code, 5 runs (109 atoms): 113 to 429 s each on 16 vCPUs (AMD EPYC, Intel Xeon).", "r²SCAN+rVV10 spin–orbit single point in our DFT code (108 atoms): 13 s on one H200.", "r²SCAN+rVV10 spin–orbit single point with a search for a lower electronic state in our DFT code, 5 runs (109 atoms): 30 to 40 s each on one H100."]}